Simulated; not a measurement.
{"formula": "Cu2TeCl6", "space_group": "R-3", "property": "Bader charges", "method": {"name": "r²SCAN+rVV10, with Bader's analysis of the density", "program": "our DFT code", "known_error": "In our tests on over 100 crystals, our DFT code's and VASP's mean charges of an element differed by 0.01 e in the median, and by about 0.3 e at most, in perchlorates, where our DFT code's match a calculation with all the electrons."}, "notes": ["A Bader charge is not an oxidation state: in a salt it's usually smaller, and in an alloy it also counts how the atoms share the space.", "Our own script averages the atoms' charges, and gives any maximum of the density on a bond between two like atoms of a non-metal or metalloid to those atoms.", "The values leave out spin–orbit coupling.", "The remaining notes are on the crystal's structure and ground state.", "r²SCAN binds monovalent Cu in halides too weakly against divalent Cu and the metal, by 0.3 to 0.5 eV for each Cu atom in our tests against measurement. So it makes the real CuCl, CuBr and CuI unstable, and halides with less Cu too stable.", "r²SCAN+rVV10 puts Cu's and Ag's filled d levels too high, so such a compound's gap is typically 1 to 2 eV too narrow, and can close.", "With spin–orbit coupling a gap in r²SCAN+rVV10 is usually too narrow, so it needn't be nearer the real one than the gap without."], "values": {"mean_charges_e": {"Cu": 0.7, "Te": 1.71, "Cl": -0.52}, "mean_basin_volumes_Å3": {"Cu": 15.3, "Te": 18.1, "Cl": 27.1}}, "structure": {"cell": {"a": 6.414, "c": 17.802}, "sites": [["Cu", "6c", 0, 0, 0.2536], ["Te", "3a", 0, 0, 0], ["Cl", "18f", -0.0128, 0.324, 0.9165]], "relaxed_in": "r²SCAN+rVV10", "starting_structure": "a calculated one, made by putting other elements into a structure from the Materials Project or the Crystallography Open Database and relaxing it with the learned potential PET-OMat"}, "ground_state": {"method": "r²SCAN+rVV10", "program": "our DFT code", "energy_above_hull_meV_per_atom": 63, "magnetic_order": "none"}, "run_times": {"this_property": ["Our DFT code, r²SCAN+rVV10 single point with Bader charges (9 atoms, 6×6×6 k-mesh): 51 s on 4 vCPUs (Intel Xeon)."]}}